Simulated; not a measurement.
{"formula": "MoSeS", "space_group": "R3m", "property": "quasiparticle band gap", "method": {"name": "G₀W₀ from r²SCAN, without phonons or spin–orbit coupling, but for the values that name the coupling", "program": "dft", "known_error": "In our tests on nine chalcogenides, nitrides and silicides of early transition metals, G₀W₀ from r²SCAN missed the measured gap by 0.15 eV on average, and was usually too wide."}, "notes": ["For the gap with spin–orbit coupling, each band edge is moved as the coupling moves it in r²SCAN.", "The DFT code gives the quasiparticle levels, and our own scripts extrapolate them in plane waves and k-points and interpolate them onto a denser mesh of k-points.", "Coordinates of k are in the reciprocal axes of the conventional cell."], "structure": {"cell": {"a": 3.241, "c": 19.07}, "sites": [["Mo", "3a", 0, 0, 0], ["Se", "3a", 0, 0, 0.2447], ["S", "3a", 0, 0, 0.4131]], "relaxed_in": "r²SCAN+rVV10", "starting_structure": "a calculated one from the Open Quantum Materials Database"}, "values": {"band_gap_eV": 1.27, "gap_type": "indirect", "valence_top_at": "zone-boundary point k = (0, 0, 1.5)", "conduction_bottom_at": "near k = (0.18, 0.18, 0)", "least_direct_gap_eV": 1.95, "least_direct_gap_at": "near k = (0.33, 0.33, 0)", "numerical_error_eV": 0.08, "quasiparticle_weight_at_valence_top": 0.74, "quasiparticle_weight_at_conduction_bottom": 0.76, "gap_between_the_same_states_in_r²SCAN_eV": 0.96, "gap_between_the_same_states_with_bare_exchange_eV": 5.5, "band_gap_with_spin_orbit_eV": 1.25, "least_direct_gap_with_spin_orbit_eV": 1.86}, "measured": ["Measured on MoSSe (P3m1): band gap 1.96 eV (film, 1 layer, 13 K, scanning tunnelling spectroscopy).", "Measured on MoSeS (P3m1): optical gap 1.78 eV (film, 1 layer, 0 K, photoluminescence of the neutral exciton).", "Measured on MoSSe (Janus 1H monolayer, P3m1): optical gap 1.75 eV (monolayer, 77 K, photoluminescence)."], "ground_state": {"method": "r²SCAN+rVV10", "program": "dft", "energy_above_hull_meV_per_atom": 7, "band_gap_eV": 0.94, "magnetic_order": "none"}, "notes_on_the_results": {"notes": ["G₀W₀ starts from r²SCAN without rVV10, whose gap on this structure is 0.96 eV.", "On 256 k-points, with the screening and the empty bands cut off at 100 eV, G₀W₀'s gap is an unconverged 1.21 eV. Extrapolating the mesh, from 128 and 256 points, changes that by 0.00 eV. Extrapolating the basis, by runs with harder PAW files and cutoffs of up to 400 eV on a coarser mesh, and by a remainder that is fitted to higher cutoffs in small cells, changes it by +0.06 eV. An edge lies between the mesh's points, where the correction is interpolated. The numerical error is about ±0.08 eV, mostly from carrying the basis's effect from the coarser mesh to the edge states."]}, "run_times": {"this_property": ["G₀W₀@r²SCAN quasiparticle energies with their ground state, 6 runs (3 atoms): from 6 s (16 k-points, 149 bands, 100 eV screening cutoff) to 32 s (16 k-points, 1,068 bands, 400 eV screening cutoff) on 4 vCPUs (AMD EPYC), summing to 97 s.", "r²SCAN+rVV10 single point with band energies, 2 runs (3 atoms, 196 k-points): 5 s (bands at 3 k-points) and 8 s (bands at 31 k-points) on 4 vCPUs (AMD EPYC).", "r²SCAN single point, 2 runs (3 atoms): 3 s (196 k-points) and 4 s (722 k-points) on 4 vCPUs (AMD EPYC).", "r²SCAN single point with band energies, 3 runs (3 atoms, 196 k-points): from 4 s (bands at 37 k-points) to 6 s (bands at 3 k-points) on 4 vCPUs (AMD EPYC), summing to 16 s.", "r²SCAN+SOC single point with band energies (3 atoms, 196 k-points, with a search for the band edges over many further k-points): 20 s on 4 vCPUs (AMD EPYC).", "Together these used 10 vCPU-minutes."]}}